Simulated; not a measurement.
{"formula": "Si", "space_group": "Imma", "property": "Bader charges", "method": {"name": "r²SCAN, with Bader's analysis of the density", "program": "our DFT code", "known_error": "In our tests on over 100 crystals, our DFT code's and VASP's mean charges of an element differed by 0.01 e in the median, and by about 0.3 e at most, in perchlorates, where our DFT code's match a calculation with all the electrons."}, "notes": ["Sites are numbered by element in the order of the structure's list, and are given only where an element's atoms differ by 0.05 e or more.", "A Bader charge is not an oxidation state: in a salt it's usually smaller, and in an alloy it also counts how the atoms share the space.", "Our own script averages the atoms' charges, and gives any maximum of the density on a bond between two like atoms of a non-metal or metalloid to those atoms."], "caution": "The crystal's structure or ground state is in some doubt; see the notes after the results.", "values": {"mean_charges_e": {"Si": 0.0}, "charges_of_unlike_sites_e": {"Si1": 0.05, "Si2": -0.04, "Si3": 0.0, "Si4": 0.0}, "mean_basin_volumes_Å3": {"Si": 20.8}}, "structure": {"cell": {"a": 3.851, "b": 7.359, "c": 17.584}, "sites": [["Si", "4e", 0, 0.25, 0.2093], ["Si", "4e", 0, 0.25, 0.7861], ["Si", "8h", 0, 0.0094, 0.8695], ["Si", "8h", 0, 0.0802, 0.5583]], "relaxed_in": "r²SCAN", "starting_structure": "a calculated one from the Open Quantum Materials Database"}, "ground_state": {"method": "r²SCAN", "program": "our DFT code", "energy_above_hull_meV_per_atom": 78, "magnetic_order": "none"}, "notes_on_the_results": {"notes": ["The remaining notes are on the crystal's structure and ground state.", "Another structure of this formula, a measured one (COD 4104917) in space group Fd-3m, lies 78 meV per atom below the crystal.", "At its size, the gap in r²SCAN is typically 20 to 40% too narrow, by our tests, and can be under half the real one."]}, "run_times": {"this_property": ["Our DFT code, r²SCAN single point with Bader charges (12 atoms, 200 k-points): 9 s on 4 vCPUs (AMD EPYC)."]}}